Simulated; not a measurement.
{"formula": "TiS2", "space_group": "R-3m", "property": "orbital make-up of the electronic states", "method": {"name": "r²SCAN+rVV10, with Löwdin's projections of the states", "program": "our DFT code", "known_error": "In our tests on 61 crystals, our DFT code and VASP agreed within 0.05 eV on a centre and 1 point on a share nine times in ten, but another choice of orbitals often changes a share by 10 to 60% of itself, and typically moves a centre by 0.1 eV, or by 0.3 for an early metal's d and 0.7 for a metal's p."}, "notes": ["Our DFT code projects the states on free atoms' orbitals, made orthogonal by Löwdin's method, and our own script averages over energy, so counts and shares are approximate.", "A shell's centre is the mean energy of the middle 80% of its filled states, over all its element's atoms, and its marks are the means around their 10% and 90% points. Its count includes its share of the bonds, so a formally empty shell has one too.", "Energies are from the valence-band top, and states are counted down to −17 eV. A shell may have gaps between its marks, so its centre is a mean and needn't be a level. Weight in a distant band can pull a mark far out, and the centre too.", "The shares of the highest filled and the lowest empty state are means over any states that are degenerate with them. Those within 0.3 eV can differ, since a flatter band nearby can outweigh that state.", "The rest of the states lies in shells that aren't named, such as most elements' outer s, or in no orbital, as between the atoms. Most metals' empty p shells aren't projected on, so their neighbours' counts and shares take in part of that weight."], "caution": "The crystal's structure or ground state is in some doubt; see the notes after the results.", "structure": {"cell": {"a": 3.41, "c": 18.91}, "sites": [["Ti", "3a", 0, 0, 0], ["S", "6c", 0, 0, 0.4076]], "relaxed_in": "r²SCAN+rVV10", "starting_structure": "a calculated one from the Materials Project"}, "values": {"filled_shells": {"Ti 3d": {"electrons_per_atom": 2.6, "centre_eV": null, "lower_mark_eV": null, "upper_mark_eV": -1.7}, "S 3p": {"electrons_per_atom": 4.5, "centre_eV": -2.99, "lower_mark_eV": -4.6, "upper_mark_eV": -1.3}}, "shares_within_0.3_eV_of_the_valence_band_top_percent": {"S 3p": 87, "Ti 3d": 11, "the rest": 2}, "shares_within_0.3_eV_of_the_conduction_band_bottom_percent": {"Ti 3d": 79, "S 3p": 15, "the rest": 5}, "shares_of_the_highest_filled_state_percent": {"S 3p": 99, "the rest": 1}, "shares_of_the_lowest_empty_state_percent": {"Ti 3d": 83, "S 3p": 12, "the rest": 5}}, "ground_state": {"method": "r²SCAN+rVV10", "program": "our DFT code", "energy_above_hull_meV_per_atom": 27, "magnetic_order": "none"}, "notes_on_the_results": {"notes": ["Part of Ti 3d lies far down, among the s bands, which pull its lower mark down to −8.2 eV, and can pull its centre too, which comes out at −3.33 eV, so neither is given as a value.", "The remaining notes are on the crystal's structure and ground state.", "The crystal's relaxation moved far from the starting structure.", "The crystal lies 27 meV per atom above another structure of this formula, one from the Materials Project in space group P-3m1.", "In r²SCAN+rVV10, a gap as narrow as this crystal's is often half the real one, or less."]}, "run_times": {"this_property": ["Our DFT code, r²SCAN+rVV10 single point with density of states (3 atoms, 10×10×10 k-mesh, 19×19×19 k-mesh for the density of states): 7 s on 16 vCPUs (Intel Xeon)."]}}